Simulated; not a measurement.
{"formula": "SrPt4As6", "space_group": "C2/c", "property": "band gap", "method": {"name": "HSE06, without phonons or spin–orbit coupling, but for the values that name the coupling", "program": "dft", "known_error": "In our tests on nine compounds of Pd, Pt or Ir without moments, none an oxide, fluoride or chloride, HSE06 missed the measured gap by 0.3 eV on average, either way."}, "notes": ["HSE06's band edges were sought on its k-mesh, at points where the ground state's bands lie at or near their edges, and where its own levels pointed to a narrower gap. So a place that symmetry doesn't fix is usually taken from those bands, and is only rough.", "The change that spin–orbit coupling makes to the gap is from HSE06 made self-consistent with it.", "Coordinates of k are in the reciprocal axes of the conventional cell."], "caution": "The crystal's structure or ground state is in some doubt; see the notes after the results.", "values": {"band_gap_eV": 0.43, "gap_type": "indirect", "valence_top_at": "near k = (0.7, 0, −0.05)", "conduction_bottom_at": "near k = (0.5, 0, 0)", "least_direct_gap_eV": 0.51, "least_direct_gap_at": "near k = (0.62, 0, −0.05)", "band_gap_with_spin_orbit_eV": 0.5, "least_direct_gap_with_spin_orbit_eV": 0.57}, "structure": {"cell": {"a": 8.641, "b": 8.371, "c": 12.042, "beta": 90.9}, "sites": [["Sr", "4e", 0, 0.0941, 0.25], ["Pt", "4a", 0, 0, 0], ["Pt", "4b", 0, 0.5, 0], ["Pt", "8f", 0.2158, 0.2099, 0.7503], ["As", "8f", 0.1157, 0.4809, 0.6918], ["As", "8f", 0.1313, 0.2462, 0.9454], ["As", "8f", 0.2484, 0.3709, 0.4436]], "relaxed_in": "r²SCAN", "starting_structure": "a calculated one from the Materials Project"}, "ground_state": {"method": "r²SCAN", "program": "dft", "energy_above_hull_meV_per_atom": 0, "band_gap_eV": 0.27, "band_gap_with_spin_orbit_eV": 0.33, "magnetic_order": "none"}, "notes_on_the_results": {"notes": ["At their nearest, the two edges' k-points lie 0.14 Å⁻¹ apart.", "The coupling changes the ground state's gap, and its direct gaps on average, by so little that the bands are taken not to be inverted by it.", "The remaining notes are on the crystal's structure and ground state.", "The ground state's band edges weren't searched for again with spin–orbit coupling, so its gap with that may be too wide."]}, "run_times": {"this_property": ["HSE06 single point with band energies, 3 runs (22 atoms, 48 k-points): from 76 s (bands at 7 k-points) to 83 s (bands at 10 k-points) on 32 vCPUs (AMD EPYC), summing to 4.0 min.", "HSE06 single point with band energies, 7 runs (22 atoms): from 73 s (8 k-points, bands at 10 k-points) to 1.9 min (30 k-points, bands at 10 k-points) on 16 vCPUs (AMD EPYC), summing to 10 min.", "HSE06+SOC single point with band energies, 3 runs (22 atoms, 30 k-points): from 24 min (bands at 3 k-points) to 49 min (bands at 10 k-points) on 8 vCPUs (AMD EPYC), summing to 1.9 h.", "Together these used 20 vCPU-hours."]}}